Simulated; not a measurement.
{"formula": "Tl2AgNbSe4", "space_group": "Fddd", "property": "orbital make-up of the electronic states", "method": {"name": "r²SCAN+rVV10, with Löwdin's projections of the states", "program": "our DFT code", "known_error": "In our tests on 61 crystals, our DFT code and VASP agreed within 0.05 eV on a centre and 1 point on a share nine times in ten, but another choice of orbitals often changes a share by 10 to 60% of itself, and typically moves a centre by 0.1 eV, or by 0.3 for an early metal's d and 0.7 for a metal's p."}, "notes": ["Our DFT code projects the states on free atoms' orbitals, made orthogonal by Löwdin's method, and our own script averages over energy, so counts and shares are approximate.", "A shell's centre is the mean energy of the middle 80% of its filled states, over all its element's atoms, and its marks are the means around their 10% and 90% points. Its count includes its share of the bonds, so a formally empty shell has one too.", "Energies are from the valence-band top, and states are counted down to −12 eV, or −17 for Tl 6s, Tl 6p, Nb 4d and Se 4p. A shell may have gaps between its marks, so its centre is a mean and needn't be a level. Weight in a distant band can pull a mark far out, and the centre too.", "The shares of the highest filled and the lowest empty state are means over any states that are degenerate with them. Those within 0.3 eV can differ, since a flatter band nearby can outweigh that state.", "The rest of the states lies in shells that aren't named, such as most elements' outer s, or in no orbital, as between the atoms. Most metals' empty p shells aren't projected on, so their neighbours' counts and shares take in part of that weight.", "These states are calculated without spin–orbit coupling, which would split Se 4p and Tl 6p.", "The remaining notes are on the crystal's structure and ground state.", "r²SCAN+rVV10 puts Cu's and Ag's filled d levels too high, so such a compound's gap is typically 0.6 to 1.1 eV too narrow, and can close."], "structure": {"origin_choice": 2, "cell": {"a": 6.062, "b": 13.375, "c": 22.89}, "sites": [["Tl", "16g", 0.125, 0.125, 0.4462], ["Ag", "8a", 0.125, 0.125, 0.125], ["Nb", "8b", 0.125, 0.125, 0.625], ["Se", "32h", 0.092, 0.2678, 0.9374]], "relaxed_in": "r²SCAN+rVV10", "starting_structure": "a calculated one, made by putting other elements into a structure from the Materials Project or the Crystallography Open Database and relaxing it with the learned potential PET-OMat"}, "values": {"filled_shells": {"Tl 6s": {"electrons_per_atom": 1.9, "centre_eV": -4.4, "lower_mark_eV": -5.6, "upper_mark_eV": -1.2}, "Tl 6p": {"electrons_per_atom": 0.9, "centre_eV": null, "lower_mark_eV": null, "upper_mark_eV": -0.9}, "Ag 4d": {"electrons_per_atom": 9.7, "centre_eV": -3.75, "lower_mark_eV": -4.4, "upper_mark_eV": -1.8}, "Nb 4d": {"electrons_per_atom": 4.0, "centre_eV": null, "lower_mark_eV": null, "upper_mark_eV": -1.3}, "Se 4p": {"electrons_per_atom": 4.4, "centre_eV": -2.07, "lower_mark_eV": -4.3, "upper_mark_eV": -0.5}}, "shares_within_0.3_eV_of_the_valence_band_top_percent": {"Se 4p": 76, "Ag 4d": 10, "Tl 6s": 6, "Tl 6p": 3, "Nb 4d": 3, "the rest": 2}, "shares_within_0.3_eV_of_the_conduction_band_bottom_percent": {"Nb 4d": 54, "Tl 6p": 23, "Se 4p": 17, "Ag 4d": 2, "the rest": 4}, "shares_of_the_highest_filled_state_percent": {"Se 4p": 80, "Ag 4d": 10, "Tl 6s": 7, "Nb 4d": 1, "the rest": 2}, "shares_of_the_lowest_empty_state_percent": {"Nb 4d": 57, "Tl 6p": 26, "Se 4p": 12, "Ag 4d": 1, "the rest": 3}}, "ground_state": {"method": "r²SCAN+rVV10", "program": "our DFT code", "energy_above_hull_meV_per_atom": 4, "magnetic_order": "none"}, "notes_on_the_results": {"notes": ["Part of Tl 6p lies far down, among the s bands, which pull its lower mark down to −12.4 eV, and can pull its centre too, which comes out at −3.82 eV, so neither is given as a value.", "Part of Nb 4d lies far down, among the s bands, which pull its lower mark down to −7.8 eV, and can pull its centre too, which comes out at −2.60 eV, so neither is given as a value."]}, "run_times": {"this_property": ["Our DFT code, r²SCAN+rVV10 single point with density of states (16 atoms, 5×5×5 k-mesh, 11×11×11 k-mesh for the density of states): 2.4 min on 16 vCPUs (Intel Xeon)."]}}